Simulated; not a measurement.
{"formula": "MgSO4", "space_group": "Cmcm", "property": "Bader charges", "method": {"name": "r²SCAN, with Bader's analysis of the density", "program": "our DFT code", "known_error": "In our tests on over 100 crystals, our DFT code's and VASP's mean charges of an element differed by 0.01 e in the median, and by about 0.3 e at most, in perchlorates, where our DFT code's match a calculation with all the electrons."}, "notes": ["A Bader charge is not an oxidation state: in a salt it's usually smaller, and in an alloy it also counts how the atoms share the space.", "Our own script averages the atoms' charges, and gives any maximum of the density on a bond between two like atoms of a non-metal or metalloid to those atoms.", "The remaining notes are on the crystal's structure and ground state.", "The gap in r²SCAN is typically 20 to 30% too narrow, by our tests."], "structure": {"cell": {"a": 5.183, "b": 7.9, "c": 6.464}, "sites": [["Mg", "4a", 0, 0, 0], ["S", "4c", 0, 0.3509, 0.25], ["O", "8f", 0, 0.2492, 0.0622], ["O", "8g", 0.2346, 0.4622, 0.25]], "relaxed_in": "r²SCAN", "starting_structure": "a measured one from the Crystallography Open Database"}, "values": {"mean_charges_e": {"Mg": 1.79, "S": 4.13, "O": -1.48}, "mean_basin_volumes_Å3": {"Mg": 4.8, "S": 3.4, "O": 14.5}}, "ground_state": {"method": "r²SCAN", "program": "our DFT code", "energy_above_hull_meV_per_atom": 0, "magnetic_order": "none"}, "run_times": {"this_property": ["Our DFT code, r²SCAN single point with Bader charges (12 atoms, 320 k-points): 11 s on 4 vCPUs (AMD EPYC)."]}}